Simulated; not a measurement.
{"formula": "Tl3TaSe3S", "space_group": "R3m", "property": "band gap under pressure", "method": {"name": "r²SCAN+rVV10, from cells of slightly less and more volume with the shape and atoms relaxed, at 0 K", "program": "dft", "known_error": "In our tests of r²SCAN on nine mostly stiff crystals without moments, the gap's dE/d ln V was on average 1.0 eV from the measured one and its dE/dP 7 meV per GPa, though a soft crystal's error per GPa can be many times that."}, "notes": ["The slopes leave out spin–orbit coupling, which can change them.", "The remaining notes are on the crystal's structure and ground state.", "The gap in r²SCAN+rVV10 is typically 20 to 30% too narrow, by our tests.", "With spin–orbit coupling a gap in r²SCAN+rVV10 is usually too narrow, so it needn't be nearer the real one than the gap without."], "structure": {"cell": {"a": 11.182, "c": 6.631}, "sites": [["Tl", "9b", 0.1596, 0.8404, 0], ["Ta", "3a", 0, 0, 0.6434], ["Se", "9b", 0.1178, 0.8822, 0.5282], ["S", "3a", 0, 0, 0.9839]], "relaxed_in": "r²SCAN+rVV10", "starting_structure": "a calculated one from the Open Quantum Materials Database"}, "values": {"gap_slope_with_pressure_meV_per_GPa": -131, "gap_slope_with_log_volume_eV": 3.45, "least_direct_gap_slope_with_log_volume_eV": 3.45, "hydrostatic_bulk_modulus_GPa": 26.3}, "ground_state": {"method": "r²SCAN+rVV10", "program": "dft", "energy_above_hull_meV_per_atom": 0, "band_gap_eV": 2.33, "band_gap_with_spin_orbit_eV": 1.91, "magnetic_order": "none"}, "notes_on_the_results": {"notes": ["With 2% less and more volume (steps of 0.02 in ln V), and the shape and atoms relaxed, the pressure changes by +0.55 and −0.50 GPa, which is a bulk modulus of 26.3 GPa. Each 1% of volume changes a by 0.35% and c by 0.30%.", "The r²SCAN+rVV10 gap changes by −72 meV when squeezed and by +66 meV when stretched, so dE/d ln V is 3.45 eV and dE/dP is −131.1 meV per GPa.", "The gap stays direct, so the least direct gap has nearly the same slope."]}, "run_times": {"this_property": ["r²SCAN+rVV10 relaxation in a fixed cell, 5 runs (8 atoms, 6×6×6 k-mesh): from 8 s (1 step) to 39 s (5 steps) on 16 vCPUs (Intel Xeon), summing to 1.7 min.", "r²SCAN+rVV10 single point with band energies, 3 runs (8 atoms): from 12 s (32 k-points, bands at 23 k-points) to 15 s (54 k-points, bands at 37 k-points) on 4 vCPUs (Intel Xeon), summing to 40 s.", "Together these used 29 vCPU-minutes."]}}